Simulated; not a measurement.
{"formula": "Bi3RuO7", "space_group": "C222_1", "property": "magnetic ground state among collinear orders", "method": {"name": "r²SCAN", "program": "dft", "known_error": "On insulators without a U in our tests, it told rightly whether a magnet has a net moment or is an antiferromagnet in 124 of 135, missed measured ordered moments by 0.4 μB on average, and gave an order to 9 of 22 that really have none."}, "notes": ["The moments are spins alone, and a site's is that within a sphere whose radius is about 0.4 of its atom's shortest bond. That holds only a third to three quarters of a 4d or 5d ion's spin.", "A label such as O4 counts that element's sites, in the structure's order.", "The values with spin–orbit coupling rest on a further run, with no atom moved and the spins started along c. All the others leave it out.", "The ground state's band edges weren't searched for again with spin–orbit coupling, so its gap with that may be too wide. The ground state's two gaps alone don't show whether spin–orbit coupling has inverted the bands.", "The magnetic orders were compared without spin–orbit coupling, which is strong on Ru, and can change which is lowest."], "caution": "Some of these results are doubtful; see the notes after them.", "structure": {"cell": {"a": 7.784, "b": 10.733, "c": 7.5}, "sites": [["Bi", "4a", 0.0439, 0, 0], ["Bi", "8c", 0.2353, 0.2629, 0.7584], ["Ru", "4a", 0.5012, 0, 0], ["O", "4b", 0, 0.1358, 0.25], ["O", "4b", 0, 0.5527, 0.25], ["O", "4b", 0, 0.8621, 0.25], ["O", "8c", 0.1684, 0.3715, 0.0389], ["O", "8c", 0.1983, 0.3816, 0.4671]], "relaxed_in": "r²SCAN", "starting_structure": "a calculated one from the Alexandria database"}, "values": {"magnetic_order": "antiferromagnetic", "kind_of_order_is_decided_in_this_method": true, "net_moment_μB_per_formula_unit": 0.0, "site_moments_μB": {"Ru": [1.32, -1.32], "O4": [0.17, -0.17], "O5": [0.05, -0.05]}, "with_spin_orbit": {"sizes_of_spin_moments_μB": {"Ru": 1.29, "O": {"from": 0.0, "to": 0.17}}}, "without_it_on_the_same_k_points": {"sizes_of_spin_moments_μB": {"Ru": 1.32, "O": {"from": 0.0, "to": 0.17}}}, "list_of_orders": [{"order": "the ground state's order (spins opposed in all of the Ru–Ru pairs at 3.76 Å and all at 6.64 Å)", "energy_meV_per_magnetic_atom": -147}, {"order": "spins opposed in all of the Ru–Ru pairs at 3.76 Å and half at 6.64 Å", "energy_meV_per_magnetic_atom": -143}, {"order": "spins opposed in all of the Ru–Ru pairs at 3.76 Å and none at 6.64 Å", "energy_meV_per_magnetic_atom": -130}, {"order": "spins opposed in half of the Ru–Ru pairs at 3.76 Å and all at 6.64 Å", "energy_meV_per_magnetic_atom": -100}, {"order": "parallel spins", "energy_meV_per_magnetic_atom": 0}]}, "ground_state": {"method": "r²SCAN", "program": "dft", "energy_above_hull_meV_per_atom": 13}, "notes_on_the_results": {"notes": ["By their coarse meshes of k-points, the list's energies can be several meV off.", "Spins are opposed in all of the Ru–Ru pairs at 3.75 Å. The spins form alternating (011) layers, 3.1 Å apart. The pairs that O bridges at over 140° are Ru–O–Ru at 3.75 Å (146°), all opposed.", "This is the lowest state found from ten collinear starts. The list's distances and energies, per Ru, are from rougher runs with fewer k-points, on the structure relaxed from parallel spins. With the two compared states relaxed and with the full k-points, this state lies 164 meV per Ru below parallel spins. The list leaves out further states, from −96 up. In the list, the state at 0 is a metal.", "Without a U, the gap in r²SCAN of a compound with moments on an open d shell can be several times too narrow."]}}